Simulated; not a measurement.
{"series": "Core levels of the products of the adsorption of compounds of W on bare Si(100), with buckled dimers (p(2×2))", "what_changes": "the ligands", "about": "These values are gathered from the members' own records, and the series may have further members that aren't given here. A pair of members is compared in the methods that have both. The methods disagree on it if two put it in opposite orders, each by more than any stated margin, and it's otherwise too close to tell if one is within that margin. Signs are counted likewise. A percentage is null where the mean size is within the margin. Agreement between methods doesn't show that they're right.", "quantities": [{"quantity": "W 4f7/2 binding energy from the clean face's vacuum level, in eV", "methods_and_checks": ["Plane-wave PAW DFT in VASP 6.6.1, as the difference of total energies with and without a core hole, corrected on a surface for the hole's periodic images. Each functional takes the same structure, which r²SCAN+rVV10 in our DFT code relaxed, mostly from a learned potential's proposal. Each element's binding energies are tied to one measured line, so the functionals' agreement on their size shows little, and it's their changes between members that test them. The runs have a frozen core, and on our test molecules r²SCAN's 2p shifts of Al, Si, P and S were on average 6 to 7% larger than all-electron PySCF's, by up to 0.6 eV, and some metals' were off by as large a share or more. A small shift whose initial- and final-state parts nearly cancel can be off by a larger one. A member with unlike atoms of an element gives the sort that its note names. Unless the quantity names an element, that atom can be of another element from one member to the next, as the one that binds comes first. Outside metals each face has its own zero, its vacuum level, so a change of binding energy between faces includes that of their potentials, and spectra wouldn't show it as it stands. Members can differ in their site and coverage, and their own records have the known errors."], "members": [{"member": "WOCl4", "note": "4f7/2 of W in Cl2OW, bonded to O and 2 Cl, and to Si of the surface; its own record has a doubt; its sort is unchecked against measurements. Its energy was slow to settle, probably as electrons drifted into a level that the hole pulls down, so every functional's value may include some or all of that transfer.", "r²SCAN": 37.82, "HSE06": 37.8, "PBEsol": 37.64}, {"member": "WCl5", "note": "4f7/2 of W in Cl3W, bonded to 3 Cl, and to 4 Si of the surface; its own record has a doubt; its sort is unchecked against measurements. Its energy was slow to settle, probably as electrons drifted into a level that the hole pulls down, so every functional's value may include some or all of that transfer.", "r²SCAN": 37.54, "HSE06": 37.59, "PBEsol": 37.2}, {"member": "W(CO)6", "note": "4f7/2 of W in C5O5W, bonded to 5 C, and to Si of the surface; its sort is unchecked against measurements", "r²SCAN": 36.62, "HSE06": 36.42, "PBEsol": 36.48}], "agreement": {"margin": 0.1, "all methods": {"on_each_member's_sign": {"agree": 3, "disagree": 0}, "on_each_pair's_order": {"agree": 3, "disagree": 0}}, "HSE06 against r²SCAN": {"on_each_member's_sign": {"agree": 3, "disagree": 0}, "on_each_pair's_order": {"agree": 3, "disagree": 0}, "mean_difference": -0.0567, "mean_absolute_difference_as_percent_of_the_mean_size": 0.2, "mean_absolute_difference_in_changes_between_members_as_percent_of_their_mean_size": 20.8}, "PBEsol against r²SCAN": {"on_each_member's_sign": {"agree": 3, "disagree": 0}, "on_each_pair's_order": {"agree": 3, "disagree": 0}, "mean_difference": -0.22, "mean_absolute_difference_as_percent_of_the_mean_size": 0.6, "mean_absolute_difference_in_changes_between_members_as_percent_of_their_mean_size": 16.7}}}, {"quantity": "Cl 2p3/2 binding energy from the clean face's vacuum level, in eV", "methods_and_checks": ["Plane-wave PAW DFT in VASP 6.6.1, as the difference of total energies with and without a core hole, corrected on a surface for the hole's periodic images. Each functional takes the same structure, which r²SCAN+rVV10 in our DFT code relaxed, mostly from a learned potential's proposal. Each element's binding energies are tied to one measured line, so the functionals' agreement on their size shows little, and it's their changes between members that test them. The runs have a frozen core, and on our test molecules r²SCAN's 2p shifts of Al, Si, P and S were on average 6 to 7% larger than all-electron PySCF's, by up to 0.6 eV, and some metals' were off by as large a share or more. A small shift whose initial- and final-state parts nearly cancel can be off by a larger one. A member with unlike atoms of an element gives the sort that its note names. Unless the quantity names an element, that atom can be of another element from one member to the next, as the one that binds comes first. Outside metals each face has its own zero, its vacuum level, so a change of binding energy between faces includes that of their potentials, and spectra wouldn't show it as it stands. Members can differ in their site and coverage, and their own records have the known errors."], "members": [{"member": "WOCl4", "note": "2p3/2 of Cl, bonded to Si of the surface; its sort is unchecked against measurements", "r²SCAN": 204.04, "HSE06": 203.96, "PBEsol": 203.99}, {"member": "WCl5", "note": "2p3/2 of Cl in Cl3W, bonded to W, and to Si of the surface; its sort is unchecked against measurements", "r²SCAN": 204.85, "HSE06": 204.86, "PBEsol": 204.72}], "agreement": {"margin": 0.1, "all methods": {"on_each_member's_sign": {"agree": 2, "disagree": 0}, "on_each_pair's_order": {"agree": 1, "disagree": 0}}, "HSE06 against r²SCAN": {"on_each_member's_sign": {"agree": 2, "disagree": 0}, "on_each_pair's_order": {"agree": 1, "disagree": 0}, "mean_difference": -0.035, "mean_absolute_difference_as_percent_of_the_mean_size": 0.0, "mean_absolute_difference_in_changes_between_members_as_percent_of_their_mean_size": 11.1}, "PBEsol against r²SCAN": {"on_each_member's_sign": {"agree": 2, "disagree": 0}, "on_each_pair's_order": {"agree": 1, "disagree": 0}, "mean_difference": -0.09, "mean_absolute_difference_as_percent_of_the_mean_size": 0.0, "mean_absolute_difference_in_changes_between_members_as_percent_of_their_mean_size": 9.9}}}, {"quantity": "O 1s binding energy from the clean face's vacuum level, in eV", "methods_and_checks": ["Plane-wave PAW DFT in VASP 6.6.1, as the difference of total energies with and without a core hole, corrected on a surface for the hole's periodic images. Each functional takes the same structure, which r²SCAN+rVV10 in our DFT code relaxed, mostly from a learned potential's proposal. Each element's binding energies are tied to one measured line, so the functionals' agreement on their size shows little, and it's their changes between members that test them. The runs have a frozen core, and on our test molecules r²SCAN's 2p shifts of Al, Si, P and S were on average 6 to 7% larger than all-electron PySCF's, by up to 0.6 eV, and some metals' were off by as large a share or more. A small shift whose initial- and final-state parts nearly cancel can be off by a larger one. A member with unlike atoms of an element gives the sort that its note names. Unless the quantity names an element, that atom can be of another element from one member to the next, as the one that binds comes first. Outside metals each face has its own zero, its vacuum level, so a change of binding energy between faces includes that of their potentials, and spectra wouldn't show it as it stands. Members can differ in their site and coverage, and their own records have the known errors."], "members": [{"member": "WOCl4", "note": "1s of O in Cl2OW, bonded to W, and to Si of the surface; its own record has a doubt; its sort is unchecked against measurements. Its energy was slow to settle, probably as electrons drifted into a level that the hole pulls down, so every functional's value may include some or all of that transfer.", "r²SCAN": 536.66, "HSE06": 536.54, "PBEsol": 536.73}, {"member": "W(CO)6", "note": "1s of O in C5O5W, bonded to C, and to Si of the surface; its sort is unchecked against measurements", "r²SCAN": 538.61, "HSE06": 538.55, "PBEsol": 538.56}], "agreement": {"margin": 0.1, "all methods": {"on_each_member's_sign": {"agree": 2, "disagree": 0}, "on_each_pair's_order": {"agree": 1, "disagree": 0}}, "HSE06 against r²SCAN": {"on_each_member's_sign": {"agree": 2, "disagree": 0}, "on_each_pair's_order": {"agree": 1, "disagree": 0}, "mean_difference": -0.09, "mean_absolute_difference_as_percent_of_the_mean_size": 0.0, "mean_absolute_difference_in_changes_between_members_as_percent_of_their_mean_size": 3.1}, "PBEsol against r²SCAN": {"on_each_member's_sign": {"agree": 2, "disagree": 0}, "on_each_pair's_order": {"agree": 1, "disagree": 0}, "mean_difference": 0.01, "mean_absolute_difference_as_percent_of_the_mean_size": 0.0, "mean_absolute_difference_in_changes_between_members_as_percent_of_their_mean_size": 6.2}}}, {"quantity": "shift from the substrate's own line, of a surface atom that the species has changed, in eV", "methods_and_checks": ["Plane-wave PAW DFT in VASP 6.6.1, as the difference of total energies with and without a core hole, corrected on a surface for the hole's periodic images. Each functional takes the same structure, which r²SCAN+rVV10 in our DFT code relaxed, mostly from a learned potential's proposal. Each element's binding energies are tied to one measured line, so the functionals' agreement on their size shows little, and it's their changes between members that test them. The runs have a frozen core, and on our test molecules r²SCAN's 2p shifts of Al, Si, P and S were on average 6 to 7% larger than all-electron PySCF's, by up to 0.6 eV, and some metals' were off by as large a share or more. A small shift whose initial- and final-state parts nearly cancel can be off by a larger one. A member with unlike atoms of an element gives the sort that its note names. Unless the quantity names an element, that atom can be of another element from one member to the next, as the one that binds comes first. Outside metals each face has its own zero, its vacuum level, so a change of binding energy between faces includes that of their potentials, and spectra wouldn't show it as it stands. Members can differ in their site and coverage, and their own records have the known errors."], "members": [{"member": "WOCl4", "note": "2p3/2 of surface Si bonded to 3 Si, and to O of the species; its sort is unchecked against measurements", "r²SCAN": 1.25, "HSE06": 1.23, "PBEsol": 1.16}, {"member": "WCl5", "note": "2p3/2 of surface Si bonded to 3 Si, and to Cl of the species; its sort is unchecked against measurements", "r²SCAN": 0.89, "HSE06": 0.92, "PBEsol": 0.8}, {"member": "W(CO)6", "note": "2p3/2 of surface Si bonded to 3 Si, and to C of the species; its sort is unchecked against measurements", "r²SCAN": 1.04, "HSE06": 1.07, "PBEsol": 0.93}], "agreement": {"margin": 0.1, "all methods": {"on_each_member's_sign": {"agree": 3, "disagree": 0}, "on_each_pair's_order": {"agree": 3, "disagree": 0}}, "HSE06 against r²SCAN": {"on_each_member's_sign": {"agree": 3, "disagree": 0}, "on_each_pair's_order": {"agree": 3, "disagree": 0}, "mean_difference": 0.0133, "mean_absolute_difference_as_percent_of_the_mean_size": 2.5, "mean_absolute_difference_in_changes_between_members_as_percent_of_their_mean_size": 13.9}, "PBEsol against r²SCAN": {"on_each_member's_sign": {"agree": 3, "disagree": 0}, "on_each_pair's_order": {"agree": 3, "disagree": 0}, "mean_difference": -0.0967, "mean_absolute_difference_as_percent_of_the_mean_size": 9.1, "mean_absolute_difference_in_changes_between_members_as_percent_of_their_mean_size": 5.6}}}]}